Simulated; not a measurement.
{"formula": "Mg3AgGa4", "space_group": "Immm", "property": "orbital make-up of the electronic states", "method": {"name": "r²SCAN, with Löwdin's projections of the states", "program": "our DFT code", "known_error": "In our tests on 61 crystals, our DFT code and VASP agreed within 0.05 eV on a centre and 1 point on a share nine times in ten, but another choice of orbitals often changes a share by 10 to 60% of itself, and typically moves a centre by 0.1 eV, or by 0.3 for an early metal's d and 0.7 for a metal's p."}, "notes": ["Our DFT code projects the states on free atoms' orbitals, made orthogonal by Löwdin's method, and our own script averages over energy, so counts and shares are approximate.", "A shell's centre is the mean energy of the middle 80% of its filled states, over all its element's atoms, and its marks are the means around their 10% and 90% points. Its count includes its share of the bonds, so a formally empty shell has one too.", "Energies are from the Fermi level, and states are counted down to −12 eV, or −17 for Ga 4s and Ga 4p. A shell may have gaps between its marks, so its centre is a mean and needn't be a level. Weight in a distant band can pull a mark far out, and the centre too.", "Densities of states are of both spins, and are converged to about 5%, except beside narrow peaks and in dips. Those at the Fermi level are averaged over about 0.1 eV, so beside a steep edge they take in its tail.", "The rest of the states lies in shells that aren't named, such as most elements' outer s, or in no orbital, as between the atoms. Most metals' empty p shells aren't projected on, so their neighbours' counts and shares take in part of that weight."], "structure": {"cell": {"a": 3.11, "b": 5.463, "c": 17.722}, "sites": [["Mg", "2a", 0, 0, 0], ["Mg", "4j", 0.5, 0, 0.2653], ["Ag", "2c", 0.5, 0.5, 0], ["Ga", "8l", 0, 0.2589, 0.3753]], "relaxed_in": "r²SCAN", "starting_structure": "a calculated one from the Alexandria database"}, "values": {"filled_shells": {"Ag 4d": {"electrons_per_atom": 9.8, "centre_eV": -5.4, "lower_mark_eV": -6.3, "upper_mark_eV": -4.4}, "Ga 4s": {"electrons_per_atom": 1.4, "centre_eV": -6.24, "lower_mark_eV": -9.3, "upper_mark_eV": -1.8}, "Ga 4p": {"electrons_per_atom": 2.7, "centre_eV": -3.15, "lower_mark_eV": -7.4, "upper_mark_eV": -0.6}}, "states_at_the_fermi_level_per_eV_per_atom": 0.29, "mean_states_per_eV_per_atom_in_ranges_from_the_fermi_level": {"−1.5 to 0 eV": 0.34, "−0.3 to 0 eV": 0.3, "0 to 0.3 eV": 0.31, "0 to 1.5 eV": 0.34}, "shares_at_the_fermi_level_percent": {"Ga 4p": 65, "Ga 4s": 14, "Ag 4d": 2, "the rest": 19}, "states_at_the_fermi_level_per_eV_per_atom_of_its_element": {"Ag 4d": 0.051, "Ga 4s": 0.081, "Ga 4p": 0.38}}, "ground_state": {"method": "r²SCAN", "program": "our DFT code", "energy_above_hull_meV_per_atom": 97, "magnetic_order": "none"}, "notes_on_the_results": {"notes": ["Within 1.5 eV of the Fermi level the density of states, per eV and atom and averaged over about 0.1 eV, is highest (0.38) at +0.90 eV. Within 1.5 eV of the Fermi level it is lowest (0.29) at the Fermi level."]}, "run_times": {"this_property": ["Our DFT code, r²SCAN single point with density of states (8 atoms, 12×12×12 k-mesh, 21×21×21 k-mesh for the density of states): 61 s on 16 vCPUs (AMD EPYC)."]}}